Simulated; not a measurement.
{"material": "amorphous Sb₃₃Te₆₇", "family": "selector and phase-change alloys", "design": {"base": "Te", "second": "Sb", "second_percent": 33, "third": null, "third_percent": 0, "fourth": null, "fourth_percent": 0}, "nominal_atomic_percent": {"Sb": 33.0, "Te": 67.0}, "method": "One cell of this glass, which learned potentials quenched from the melt and DFT then relaxed. One cell's values scatter about the glass's. The melts were cooled under a load, which was chosen to bring six trial glasses near their measured densities. So fast a quench leaves more disorder than a real glass has, and the composition may really crystallise or unmix. The cells were relaxed in r²SCAN+rVV10 at one k-point, without spin, first by VASP and then more tightly by our DFT code, which moved this cell's atoms by up to 1.19 Å. The density, the neighbours, the spectrum and HSE06's levels are our DFT code's, of the cells as it left them. The moduli, the formation energy and any dielectric constant are VASP's, of the cells as VASP had left them. A cell counts as relaxed if no force is over 0.15 eV/Å. A learned potential proposes how the ions follow a strain or a field, and directions in which it slides are pinned. That can leave one cell's modulus a fifth too high. The moduli are Voigt's averages, an upper bound. Neighbours are counted within 0.4 Å of the sum of their covalent radii but not across four-membered rings, and their means are over the atoms. The mean bond length averages each kind of bond's median. The formation energy is from the elements' crystals and molecules, whose runs had their own cutoff and k-meshes, with no correction. The electrons' responses are plain r²SCAN's. The spectrum is our DFT code's, of independent electrons on a 2×2×2 mesh, with the empty bands raised by HSE06's shift. Tauc's line is fitted where α is 100,000 to 400,000 per cm. The index is at 1550 nm, from that spectrum alone. The index leaves out the defects' absorption, below the Tauc gap or under 0.25 eV in r²SCAN. A nearly gapless cell's index can be a fifth from the others'. In plain r²SCAN this cell's gap is 0.31 eV at Γ, but it has none on the spectrum's mesh, so a gap at Γ overstates its band gap.", "check_against_measurements": {"summary": "Against measurements on chalcogenide films and glasses, this method's mean error, and its root-mean-square error in a change, were: density 3% low and 4% (32 cases, and 1 with no value); Young's modulus 14% low and 20% (32 cases); index 7% high and 11% (18 cases); dielectric constant κ 4% high and 24% (8 cases, and 2 with no value); Tauc gap 22% low and 29% (27 cases). Over amorphous materials of all sorts, they were 1% high and 2% for 50 bond lengths, and 1% high and 13% for 53 coordination numbers. Between like materials the Tauc gap did no better than predicting no change. There were too few cases to judge dielectric constant κ. No formation energy or thermal conductivity was compared. The check didn't have our DFT code's relaxation, spectra and levels, so the errors with those are untested.", "properties": {"density": {"bar": "met", "least_change_taken_as_resolved": "10%"}, "Young's modulus": {"bar": "missed, with an error in a change of 20%, against a bar of 13% and 44% for predicting no change", "least_change_taken_as_resolved": "22%"}, "refractive index": {"bar": "missed, with an error in a change of 11%, against a bar of 3.5% and 22% for predicting no change", "least_change_taken_as_resolved": "13%"}, "mean bond length": {"bar": "missed, with an error in a change of 2.7% among films, against a bar of 2% and 22% for predicting no change", "least_change_taken_as_resolved": "4%"}, "mean coordination number": {"bar": "missed, with an error in a change of 13% (15% among films), against a bar of 10% and 69% for predicting no change", "least_change_taken_as_resolved": "17%"}}, "failed": {"Tauc gap, between like materials": "an error in a change of 29%, against a bar of 9% and 24% for predicting no change"}}, "atoms_in_the_cell": {"Sb": 32, "Te": 65}, "density_g_per_cm3": 5.847, "youngs_modulus_gpa": null, "mean_coordination": 2.515, "mean_bond_length_angstrom": 2.887, "formation_energy_ev_per_atom": 0.029, "refractive_index": 4.814, "tauc_gap_ev": 0.669, "bulk_modulus_gpa": null, "shear_modulus_gpa": null, "hse06_gap_between_levels_at_gamma_ev": 0.412, "failures": ["It gave no response to a field. As VASP had left it, its gap in r²SCAN is under 0.25 eV, which is too narrow for a finite field."], "structure_from_the_learned_potential": {"cubic_cell_side_angstrom": 14.876, "positions_angstrom": {"Sb": [[13.458, 13.873, 2.53], [6.006, 2.317, 11.188], [3.655, 13.577, 7.498], [2.142, 11.657, 2.85], [2.652, 5.422, 11.634], [9.868, 14.48, 13.201], [4.591, 7.736, 1.268], [9.976, 9.093, 14.513], [12.165, 2.806, 3.883], [13.54, 14.689, 13.442], [13.554, 10.17, 4.503], [3.529, 14.192, 11.429], [9.478, 8.713, 5.539], [4.126, 3.083, 2.093], [5.509, 9.981, 11.811], [12.798, 11.916, 10.604], [0.567, 2.783, 6.831], [9.38, 14.338, 2.643], [7.279, 5.598, 13.516], [12.863, 13.824, 7.071], [14.35, 7.223, 0.323], [8.927, 3.943, 5.912], [1.0, 9.896, 11.756], [8.871, 6.452, 2.651], [5.368, 13.834, 3.193], [7.684, 14.729, 6.65], [2.952, 6.343, 4.289], [8.491, 6.152, 8.592], [0.166, 2.832, 1.136], [12.323, 3.91, 13.497], [0.987, 6.656, 8.006], [6.222, 0.531, 14.649]], "Te": [[0.224, 0.308, 8.256], [8.282, 9.511, 2.626], [10.302, 11.167, 8.49], [3.621, 11.679, 10.07], [6.567, 8.452, 14.209], [13.467, 5.674, 9.262], [10.942, 11.478, 5.661], [9.483, 9.122, 11.668], [11.232, 12.076, 2.516], [14.859, 11.584, 8.293], [6.09, 5.25, 1.476], [12.969, 4.647, 1.618], [0.332, 13.13, 11.712], [4.52, 10.979, 1.259], [6.258, 3.364, 7.176], [0.324, 5.898, 5.301], [11.127, 1.158, 0.353], [14.717, 12.8, 4.907], [4.67, 0.464, 5.502], [5.487, 5.403, 11.098], [11.508, 7.234, 3.605], [14.759, 2.533, 13.025], [4.167, 7.241, 6.702], [3.876, 3.782, 4.926], [10.716, 7.747, 7.969], [3.835, 2.301, 13.781], [1.993, 4.938, 1.3], [9.252, 3.528, 3.09], [6.788, 1.398, 2.761], [2.339, 4.325, 9.017], [7.957, 11.469, 11.828], [6.336, 14.32, 11.893], [0.003, 1.841, 4.245], [9.46, 5.899, 11.339], [12.698, 9.495, 0.267], [2.675, 0.322, 2.546], [7.976, 2.49, 13.466], [13.217, 9.118, 11.159], [5.801, 8.843, 3.648], [3.811, 11.548, 13.46], [3.652, 1.199, 9.325], [11.917, 0.484, 11.167], [9.814, 13.913, 8.588], [2.757, 9.57, 6.987], [1.563, 8.926, 14.327], [7.227, 10.062, 6.915], [13.785, 9.286, 7.198], [6.273, 13.127, 8.45], [11.097, 0.852, 5.714], [10.851, 3.263, 11.077], [7.568, 6.374, 5.426], [4.006, 11.457, 5.423], [11.9, 5.14, 5.642], [6.706, 8.355, 9.016], [13.979, 6.146, 12.628], [10.035, 6.264, 14.793], [1.146, 9.071, 3.223], [0.182, 12.427, 0.694], [7.808, 12.722, 4.586], [11.577, 12.222, 13.391], [2.331, 0.008, 14.681], [8.068, 13.093, 0.481], [2.805, 8.028, 10.544], [12.841, 3.31, 7.907], [8.012, 2.323, 9.134]]}}, "structure_relaxed_by_dft": {"cubic_cell_side_angstrom": 15.128, "positions_angstrom": {"Sb": [[13.54, 14.255, 2.827], [6.138, 2.558, 11.375], [3.764, 14.2, 7.664], [2.248, 11.962, 3.006], [2.83, 5.664, 11.306], [9.786, 14.455, 13.723], [4.664, 8.098, 1.294], [10.407, 9.461, 14.905], [12.362, 2.866, 3.91], [13.49, 14.745, 13.551], [13.87, 10.308, 4.528], [3.553, 14.588, 11.744], [9.746, 8.68, 5.577], [4.28, 3.149, 2.029], [5.501, 10.374, 12.213], [13.253, 11.849, 10.461], [0.593, 2.455, 7.028], [9.448, 14.455, 2.723], [7.512, 5.898, 13.902], [12.718, 13.893, 7.204], [14.633, 7.199, 0.251], [9.046, 4.058, 5.949], [1.176, 9.825, 12.044], [8.976, 6.608, 2.698], [5.485, 14.182, 3.332], [7.93, 14.947, 6.764], [2.939, 6.515, 4.192], [8.806, 6.274, 8.957], [0.108, 2.852, 1.136], [12.265, 3.803, 13.882], [1.036, 6.729, 7.83], [6.316, 0.66, 14.711]], "Te": [[14.966, 0.176, 8.465], [8.436, 9.645, 2.795], [10.181, 11.017, 8.52], [3.727, 12.058, 10.401], [6.74, 8.714, 14.588], [14.029, 5.517, 9.435], [11.096, 11.558, 5.497], [9.517, 9.29, 12.158], [11.432, 12.26, 2.673], [0.191, 11.545, 8.428], [6.206, 5.489, 1.421], [13.162, 4.682, 1.728], [0.15, 13.315, 11.754], [4.6, 11.168, 1.344], [6.458, 3.477, 7.303], [0.347, 5.933, 5.182], [11.252, 0.794, 0.563], [14.919, 12.939, 5.035], [4.986, 0.682, 5.624], [5.684, 5.672, 11.395], [11.612, 7.396, 3.695], [14.767, 2.589, 13.403], [4.194, 7.518, 6.561], [4.047, 4.017, 4.842], [10.98, 7.839, 8.135], [3.977, 2.207, 14.081], [2.035, 4.872, 1.179], [9.364, 3.688, 3.103], [6.945, 1.453, 2.724], [2.86, 4.648, 8.622], [8.006, 11.741, 12.058], [6.386, 14.712, 11.969], [15.066, 1.895, 4.342], [9.854, 6.164, 11.562], [13.2, 9.657, 0.381], [2.837, 0.527, 2.726], [8.077, 2.653, 13.582], [13.643, 9.157, 11.288], [5.954, 8.935, 3.772], [3.799, 11.905, 13.897], [3.46, 1.308, 9.586], [11.718, 0.495, 11.428], [9.903, 13.858, 8.761], [3.008, 9.951, 7.03], [1.904, 7.939, 13.997], [7.65, 10.153, 7.482], [14.109, 9.384, 7.236], [6.325, 13.467, 8.556], [11.349, 0.582, 5.57], [11.174, 3.351, 11.226], [7.676, 6.494, 5.598], [4.04, 11.872, 5.351], [12.192, 5.126, 5.734], [6.846, 8.353, 9.399], [13.327, 6.309, 13.034], [10.262, 6.59, 0.106], [1.24, 9.403, 3.186], [0.021, 13.045, 0.787], [7.871, 12.929, 4.75], [11.688, 12.383, 13.476], [2.071, 0.018, 0.083], [8.157, 13.022, 0.659], [2.871, 8.329, 10.313], [13.149, 3.366, 7.896], [8.134, 2.505, 9.328]]}}, "structure_as_vasp_had_left_it": {"cubic_cell_side_angstrom": 15.071, "positions_angstrom": {"Sb": [[13.535, 14.082, 2.616], [6.081, 2.476, 11.337], [3.716, 13.976, 7.619], [2.29, 11.784, 2.998], [2.801, 5.552, 11.706], [9.827, 14.442, 13.607], [4.65, 7.877, 1.228], [10.194, 9.343, 14.83], [12.313, 2.82, 3.866], [13.536, 14.808, 13.411], [13.755, 10.257, 4.516], [3.508, 14.476, 11.673], [9.629, 8.732, 5.62], [4.222, 3.105, 1.93], [5.442, 10.359, 12.19], [12.958, 11.845, 10.523], [0.706, 2.758, 6.875], [9.459, 14.452, 2.689], [7.484, 5.718, 13.738], [12.94, 13.996, 7.066], [14.742, 7.299, 0.369], [9.001, 4.002, 5.938], [1.045, 9.97, 11.855], [9.002, 6.525, 2.71], [5.405, 14.056, 3.298], [7.843, 14.911, 6.724], [2.954, 6.451, 4.291], [8.668, 6.369, 8.914], [0.168, 2.922, 1.143], [12.533, 4.057, 13.622], [1.065, 6.764, 7.999], [6.233, 0.535, 14.658]], "Te": [[0.169, 0.302, 8.234], [8.385, 9.581, 2.799], [10.329, 11.166, 8.547], [3.713, 11.951, 10.296], [6.7, 8.56, 14.479], [13.735, 5.747, 9.344], [11.079, 11.534, 5.664], [9.456, 9.248, 12.025], [11.366, 12.225, 2.61], [15.034, 11.568, 8.409], [6.172, 5.329, 1.378], [13.126, 4.715, 1.567], [0.172, 13.345, 11.555], [4.678, 10.999, 1.394], [6.366, 3.419, 7.253], [0.353, 5.938, 5.306], [11.274, 0.891, 0.481], [14.893, 12.885, 4.942], [4.878, 0.587, 5.599], [5.65, 5.577, 11.319], [11.604, 7.296, 3.706], [14.876, 2.52, 13.243], [4.19, 7.374, 6.705], [3.983, 3.892, 4.806], [10.887, 7.906, 8.154], [3.872, 2.095, 13.973], [2.067, 4.981, 1.118], [9.266, 3.585, 3.103], [6.85, 1.407, 2.684], [2.483, 4.456, 9.055], [7.967, 11.694, 12.002], [6.382, 14.592, 11.899], [15.017, 1.938, 4.254], [9.771, 6.121, 11.521], [12.951, 9.553, 0.505], [2.737, 0.375, 2.706], [8.041, 2.531, 13.551], [13.43, 9.143, 11.391], [5.864, 8.866, 3.695], [3.938, 12.036, 13.948], [3.56, 1.237, 9.485], [11.763, 0.532, 11.301], [9.929, 13.96, 8.683], [2.918, 9.787, 7.114], [1.735, 8.991, 14.391], [7.46, 10.204, 7.197], [14.035, 9.3, 7.204], [6.331, 13.338, 8.527], [11.265, 0.709, 5.574], [11.071, 3.418, 11.114], [7.632, 6.457, 5.576], [4.022, 11.67, 5.418], [12.099, 5.098, 5.71], [6.759, 8.506, 9.232], [14.241, 6.255, 12.855], [10.228, 6.493, 0.059], [1.218, 9.244, 3.313], [0.056, 12.656, 0.73], [7.874, 12.892, 4.697], [11.707, 12.317, 13.432], [1.911, 14.844, 0.105], [8.164, 13.034, 0.587], [2.8, 8.129, 10.528], [13.182, 3.382, 7.971], [8.089, 2.464, 9.276]]}}, "notes_on_the_results": {"why_null": "Values of youngs_modulus_gpa, bulk_modulus_gpa and shear_modulus_gpa that aren't known to be sound are left out."}, "run_times": ["melt and quench on a learned NEP in LAMMPS, and an anneal on PET-MAD-S 1.6, 6 runs (97 to 103 atoms): 1,154 to 1,511 s each on 4 vCPUs (AMD EPYC).", "r²SCAN+rVV10 relaxation in our DFT code, 6 runs (97 to 103 atoms): 66 to 290 s each on 8 vCPUs (AMD EPYC, Intel Xeon).", "r²SCAN optical spectrum and HSE06 levels in our DFT code, 6 runs (97 to 103 atoms): 135 to 434 s each on 16 vCPUs (AMD EPYC, Intel Xeon)."]}